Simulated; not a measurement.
{"formula": "Pt2MnGa", "space_group": "I4/mmm", "property": "relaxed structure and formation energy", "method": {"name": "r²SCAN", "program": "our DFT code", "known_error": "On magnetic metals in our tests, it missed measured formation enthalpies by 0.08 eV per atom and volumes by 2% on average. Its competing phases and elements may have used any of our builds. Put on one zero, their energies agreed within 0.13 meV per atom in nine of ten, but about one magnetic run in fifty ended in another state."}, "notes": ["A learned potential took the relaxation's first steps, and DFT finished it. No distortion of lower symmetry was looked for, except any that an order of spins or orbitals brings, so the crystal may be unstable against one.", "The values with spin–orbit coupling rest on a further run, with no atom moved and the spins started along c. All the others leave it out. In our tests on six compounds, our DFT code and VASP differed by 0.01 eV per atom on average in the coupling's effect on the formation energy.", "The hull is built from a list of measured and predicted phases of these elements, in the same method. Most of those were relaxed by a learned potential and then loosely by DFT, which in a few left the potential's cell as it was.", "In our tests the cohesive energies of 22 transition metals missed by 0.4 eV per atom on average, and a compound carries its elements' errors in proportion.", "The states at the Fermi level are averaged over about 0.1 eV.", "r²SCAN can give a metal moments that are too large, or that the real one lacks, and can choose the wrong order."], "caution": "Some of these results are doubtful; see the notes after them.", "values": {"formation_energy_eV_per_atom": -0.703, "energy_above_hull_meV_per_atom": 31, "cohesive_energy_eV_per_atom": 5.06, "band_gap_eV": 0.0, "states_at_fermi_level_per_eV_per_atom": 0.28, "unenhanced_sommerfeld_coefficient_mJ_per_K2_per_mol_of_atoms": 0.65, "density_g_per_cm3": 14.6, "volume_Å3_per_atom": 14.64, "magnetic_order": "ferromagnetic", "kind_of_order_is_decided_in_this_method": true, "net_moment_μB_per_formula_unit": 4.36, "formation_energy_with_spin_orbit_eV_per_atom": -0.674, "band_gap_with_spin_orbit_eV": 0.0, "states_at_fermi_level_with_spin_orbit_per_eV_per_atom": 0.29, "dimensions_of_bonding": 3, "is_polar": false, "nearest_neighbours_Å": {"Pt–Ga": 2.71, "Pt–Mn": 2.71}, "neighbours": {"Pt": "4 Mn at 2.71 Å, 4 Ga at 2.71 Å and 4 Pt at 2.84 Å [cuboctahedron]", "Mn": "8 Pt at 2.71 Å and 4 Ga at 2.84 Å [cuboctahedron]", "Ga": "8 Pt at 2.71 Å and 4 Mn at 2.84 Å [cuboctahedron]"}, "lowest_mixture_of_other_formulas": [{"formula": "PtGa", "space_group": "P6_3/mmc", "share_of_atoms": 0.5, "formation_energy_eV_per_atom": -0.708, "structure_is_from": "Alexandria"}, {"formula": "MnPt", "space_group": "P4/mmm", "share_of_atoms": 0.5, "formation_energy_eV_per_atom": -0.76, "structure_is_from": "the Materials Project"}], "energy_above_that_mixture_meV_per_atom": 31}, "structure": {"cell": {"a": 4.01, "c": 7.286}, "sites": [["Pt", "4d", 0, 0.5, 0.25], ["Mn", "2a", 0, 0, 0], ["Ga", "2b", 0, 0, 0.5]], "relaxed_in": "r²SCAN", "before_relaxation": {"source": "a calculated one from the Open Quantum Materials Database", "space_group": "I4/mmm", "cell": {"a": 4.03, "c": 7.33}, "sites": [["Pt", "4d", 0, 0.5, 0.25], ["Mn", "2a", 0, 0, 0], ["Ga", "2b", 0, 0, 0.5]]}}, "notes_on_the_results": {"notes": ["The formation energy is relative to fcc Pt, antiferromagnetic δ-Mn (lower in r²SCAN than its usual form) and α-Ga.", "Learned potentials relaxed some other structures of this formula and put them higher, and DFT didn't calculate them, so one may still be lower. The nearest is in space group Fm-3m, and is estimated to lie about 55 meV per atom higher.", "The relaxed crystal is itself among the listed phases, one built by analogy with a form of Ni₂MnGa."]}, "run_times": {"relaxation_and_ground_state": ["The learned potential PET-OMat, first guess at the structure, which DFT may not use (4 atoms): 12 s on 4 vCPUs (AMD EPYC).", "Our DFT code, r²SCAN single point, 7 runs (spin-polarised): from 6 s (4 atoms, 144 k-points) to 26 s (16 atoms, 200 k-points, light settings) on 4 vCPUs (AMD EPYC), summing to 85 s.", "Our DFT code, r²SCAN single point, 4 runs (spin-polarised): from 8 s (8 atoms, 500 k-points, light settings) to 14 s (16 atoms, 216 k-points, light settings) on 16 vCPUs (AMD EPYC), summing to 47 s.", "Our DFT code, r²SCAN relaxation (4 atoms, 800 k-points, spin-polarised, 5 steps): 9 s on 4 vCPUs (AMD EPYC).", "Our DFT code, r²SCAN relaxation, 3 runs (spin-polarised): from 13 s (8 atoms, 320 k-points, 5 steps) to 16 s (8 atoms, 810 k-points, 4 steps) on 16 vCPUs (AMD EPYC), summing to 44 s.", "Our DFT code, r²SCAN single point with band energies (4 atoms, 3,456 k-points, bands at 301 k-points, spin-polarised): 15 s on 16 vCPUs (AMD EPYC).", "Our DFT code, r²SCAN single point with density of states (4 atoms, 14×14×14 k-mesh, spin-polarised): 10 s on 16 vCPUs (AMD EPYC).", "Our DFT code, r²SCAN+SOC single point with density of states (4 atoms, 14×14×14 k-mesh): 22 s on 16 vCPUs (AMD EPYC).", "Together these used 44 vCPU-minutes."]}}